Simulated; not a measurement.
{"material": "amorphous B₄₆Ca₂₃Al₁₉Si₁₂ oxide", "family": "silicate glasses and oxynitrides", "design": {"base": "B", "second": "Ca", "second_percent": 23, "third": "Si", "third_percent": 12, "fourth": "Al", "fourth_percent": 19, "nitrogen": 0}, "nominal_atomic_percent": {"Al": 7.77, "B": 18.81, "Ca": 9.41, "O": 59.1, "Si": 4.91}, "method": "One cell of this glass, which learned potentials quenched from the melt and DFT then relaxed. One cell's values scatter about the glass's. Springs kept the hot anions from pairing. So fast a quench leaves more disorder than a real glass has, and the composition may really crystallise or unmix. VASP then calculated the cells in r²SCAN+rVV10 at one k-point, without spin. A cell counts as relaxed if no force is over 0.15 eV/Å. A learned potential proposes how the ions follow a strain or a field, and directions in which it slides are pinned. That can leave one cell's modulus a fifth too high. The moduli are Voigt's averages, an upper bound. Neighbours are counted within 1.32 times the cation's usual distance to its three nearest anions, and their means are over the cations. The mean bond length averages each kind of bond's median. The formation energy is from the elements' crystals and molecules, whose runs had their own cutoff and k-meshes, with no correction. The electrons' responses are plain r²SCAN's. The spectrum is of independent electrons on a finer mesh, with the empty bands raised by HSE06's shift. Tauc's line is fitted where α is 30,000 to 200,000 per cm, and no gap is given where it ends well below the cells' lowest transitions. The index is at 633 nm, from ε∞ in a finite field, with that spectrum's dispersion.", "check_against_measurements": {"summary": "Against measurements on dense films and bulk glasses of oxides and oxynitrides, this method's mean error, and its root-mean-square error in a change, were: density 1% low and 5% (45 cases); Young's modulus 18% low and 21% (29 cases); index 1% high and 3% (34 cases); dielectric constant κ 3% low and 37% (76 cases); Tauc gap 13% low and 23% (31 cases, and 1 with no value). Over amorphous materials of all sorts, they were 1% high and 2% for 50 bond lengths, and 1% high and 13% for 53 coordination numbers. No formation energy or thermal conductivity was compared.", "properties": {"density": {"bar": "met", "least_change_taken_as_resolved": "12%"}, "Young's modulus": {"bar": "missed, with an error in a change of 21% (23% among films), against a bar of 11% and 64% for predicting no change", "least_change_taken_as_resolved": "26%"}, "refractive index": {"bar": "missed, with an error in a change of 4.1% among films, against a bar of 3.5% and 19% for predicting no change", "least_change_taken_as_resolved": "7%"}, "dielectric constant κ": {"bar": "missed, with an error in a change of 37% (45% among films), against a bar of 15% and 90% for predicting no change", "least_change_taken_as_resolved": "57%"}, "Tauc gap": {"bar": "missed, with an error in a change of 23%, against a bar of 9% and 39% for predicting no change", "least_change_taken_as_resolved": "26%"}, "mean bond length": {"bar": "missed, with an error in a change of 2.7% among films, against a bar of 2% and 22% for predicting no change", "least_change_taken_as_resolved": "4%"}, "mean coordination number": {"bar": "missed, with an error in a change of 13% (15% among films), against a bar of 10% and 69% for predicting no change", "least_change_taken_as_resolved": "17%"}}}, "atoms_in_the_cell": {"Al": 7, "B": 19, "Ca": 10, "O": 59, "Si": 5}, "density_g_per_cm3": 2.342, "youngs_modulus_gpa": 47.734, "mean_coordination": 4.146, "mean_bond_length_angstrom": 1.845, "formation_energy_ev_per_atom": -2.925, "static_dielectric_constant": 5.812, "refractive_index": 1.545, "tauc_gap_ev": 6.62, "bulk_modulus_gpa": 37.377, "shear_modulus_gpa": 18.542, "electronic_dielectric_constant": 2.355, "hse06_gap_between_levels_at_gamma_ev": 5.904, "failures": [], "structure_from_the_learned_potential": {"cubic_cell_side_angstrom": 11.032, "positions_angstrom": {"Al": [[5.868, 1.557, 3.919], [7.554, 6.926, 9.671], [6.908, 9.191, 0.605], [8.725, 0.379, 9.442], [4.629, 7.117, 7.204], [5.374, 5.311, 1.283], [4.315, 2.789, 6.23]], "B": [[6.111, 8.476, 5.276], [5.081, 6.541, 9.84], [2.743, 1.927, 8.736], [8.814, 2.869, 8.175], [4.691, 5.947, 3.395], [3.624, 5.314, 5.642], [2.277, 10.889, 7.971], [7.466, 9.665, 9.047], [10.09, 4.648, 0.67], [5.687, 2.75, 1.327], [2.197, 7.302, 6.086], [1.411, 8.204, 2.002], [1.39, 10.184, 3.439], [7.763, 3.771, 1.149], [10.618, 6.96, 10.851], [0.89, 3.456, 1.856], [8.823, 5.472, 5.328], [1.267, 5.693, 9.366], [10.258, 10.359, 4.661]], "Ca": [[3.059, 2.884, 3.289], [8.374, 8.308, 6.906], [4.322, 4.004, 9.213], [2.318, 5.836, 0.978], [0.398, 5.924, 4.165], [3.597, 9.099, 10.241], [7.995, 6.844, 2.332], [1.23, 1.028, 10.833], [3.671, 10.352, 5.727], [4.355, 9.009, 2.578]], "O": [[10.809, 8.892, 8.254], [2.396, 5.102, 9.632], [7.706, 4.86, 5.808], [2.982, 2.234, 10.003], [7.706, 9.205, 2.195], [4.493, 6.088, 4.702], [7.138, 4.952, 1.402], [8.685, 2.044, 9.231], [0.451, 5.598, 8.254], [0.811, 6.636, 10.342], [3.46, 3.953, 5.249], [0.353, 4.23, 0.745], [6.122, 7.759, 6.444], [9.092, 5.877, 4.088], [6.196, 5.827, 9.424], [3.209, 8.015, 6.609], [5.059, 9.003, 4.693], [7.075, 2.59, 1.143], [5.235, 9.509, 0.637], [0.919, 7.9, 5.981], [4.043, 5.031, 2.548], [8.109, 10.4, 8.089], [4.17, 5.46, 6.972], [5.876, 3.227, 6.895], [7.53, 10.303, 10.304], [0.831, 9.408, 2.446], [9.829, 5.802, 6.293], [5.038, 3.651, 0.533], [2.262, 6.053, 5.558], [9.128, 3.736, 0.952], [4.474, 1.471, 5.041], [7.061, 8.424, 8.821], [7.44, 7.561, 0.232], [4.482, 7.401, 8.968], [2.699, 10.301, 3.66], [5.109, 2.156, 2.414], [3.43, 2.453, 7.688], [4.551, 6.286, 0.038], [1.163, 4.194, 2.956], [1.538, 10.325, 6.895], [10.218, 8.264, 10.748], [3.508, 10.48, 8.203], [0.744, 7.046, 2.26], [9.154, 10.57, 3.925], [10.238, 10.839, 10.042], [1.685, 1.014, 8.464], [2.622, 8.156, 1.37], [7.434, 8.774, 4.78], [6.532, 0.01, 3.608], [8.407, 2.561, 6.907], [8.934, 6.606, 8.603], [1.465, 9.763, 10.215], [10.125, 9.674, 5.89], [0.466, 10.784, 4.318], [7.052, 2.625, 4.59], [5.608, 6.688, 2.647], [9.775, 5.978, 0.35], [9.416, 4.072, 8.43], [1.334, 2.209, 1.688]], "Si": [[7.678, 9.964, 3.615], [9.906, 5.504, 7.913], [11.003, 9.41, 9.843], [7.226, 3.301, 6.026], [0.4, 9.215, 6.785]]}}, "structure_relaxed_by_dft": {"cubic_cell_side_angstrom": 11.004, "positions_angstrom": {"Al": [[5.833, 1.552, 3.921], [7.543, 6.887, 9.638], [6.886, 9.174, 0.592], [8.683, 0.393, 9.417], [4.63, 7.094, 7.19], [5.366, 5.293, 1.284], [4.289, 2.772, 6.241]], "B": [[6.107, 8.44, 5.255], [5.068, 6.528, 9.822], [2.725, 1.922, 8.751], [8.803, 2.869, 8.134], [4.688, 5.926, 3.398], [3.607, 5.29, 5.637], [2.269, 10.857, 7.971], [7.456, 9.635, 9.005], [10.07, 4.622, 0.681], [5.66, 2.723, 1.333], [2.188, 7.281, 6.058], [1.396, 8.194, 1.993], [1.399, 10.186, 3.42], [7.749, 3.739, 1.172], [10.578, 6.939, 10.829], [0.895, 3.44, 1.863], [8.786, 5.477, 5.306], [1.293, 5.701, 9.333], [10.24, 10.366, 4.629]], "Ca": [[3.03, 2.858, 3.305], [8.374, 8.287, 6.878], [4.338, 3.981, 9.186], [2.314, 5.821, 0.971], [0.386, 5.906, 4.156], [3.589, 9.084, 10.211], [7.99, 6.829, 2.303], [1.214, 1.01, 10.838], [3.669, 10.316, 5.723], [4.35, 8.982, 2.562]], "O": [[10.757, 8.861, 8.217], [2.424, 5.113, 9.615], [7.668, 4.879, 5.809], [2.96, 2.243, 10.016], [7.684, 9.187, 2.18], [4.501, 6.057, 4.71], [7.124, 4.925, 1.41], [8.608, 2.059, 9.195], [0.495, 5.628, 8.201], [0.798, 6.612, 10.323], [3.439, 3.927, 5.246], [0.363, 4.209, 0.741], [6.124, 7.724, 6.426], [9.057, 5.854, 4.057], [6.179, 5.798, 9.393], [3.204, 7.987, 6.591], [5.051, 8.966, 4.675], [7.054, 2.557, 1.173], [5.216, 9.5, 0.629], [0.914, 7.889, 5.943], [4.031, 5.011, 2.55], [8.095, 10.383, 8.05], [4.141, 5.441, 6.977], [5.848, 3.228, 6.902], [7.507, 10.274, 10.27], [0.823, 9.409, 2.431], [9.799, 5.82, 6.268], [5.029, 3.635, 0.535], [2.252, 6.032, 5.526], [9.116, 3.704, 0.983], [4.459, 1.455, 5.057], [7.082, 8.383, 8.777], [7.396, 7.539, 0.218], [4.485, 7.4, 8.949], [2.713, 10.294, 3.64], [5.065, 2.122, 2.411], [3.403, 2.439, 7.688], [4.543, 6.277, 0.049], [1.161, 4.192, 2.957], [1.533, 10.304, 6.886], [10.176, 8.244, 10.718], [3.508, 10.453, 8.188], [0.717, 7.039, 2.25], [9.14, 10.572, 3.885], [10.202, 10.822, 10.0], [1.671, 0.997, 8.485], [2.615, 8.136, 1.37], [7.435, 8.752, 4.762], [6.521, 0.017, 3.625], [8.379, 2.577, 6.862], [8.934, 6.554, 8.603], [1.455, 9.717, 10.171], [10.1, 9.668, 5.853], [0.48, 10.796, 4.299], [6.989, 2.664, 4.564], [5.604, 6.668, 2.643], [9.739, 5.951, 0.361], [9.493, 4.03, 8.374], [1.344, 2.19, 1.707]], "Si": [[7.669, 9.946, 3.599], [9.923, 5.49, 7.882], [10.957, 9.387, 9.804], [7.186, 3.32, 6.01], [0.392, 9.201, 6.755]]}}, "run_times": ["melt and quench on the learned potential PET-MAD-S 1.6 (with VASP's single points, to correct its pressure), 6 runs (98 to 103 atoms): 3,271 to 8,444 s each on 4 vCPUs (AMD EPYC, Intel Xeon).", "r²SCAN+rVV10 relaxation in VASP, 6 runs (98 to 103 atoms): 330 to 1,110 s each on 16 vCPUs (AMD EPYC, Intel Xeon).", "r²SCAN response to a field in VASP, 4 runs (98 to 103 atoms): 782 to 1,691 s each on 16 vCPUs (AMD EPYC, Intel Xeon).", "r²SCAN+rVV10 force constants in VASP, 4 runs (98 to 103 atoms): 501 to 675 s each on 16 vCPUs (AMD EPYC, Intel Xeon).", "r²SCAN+rVV10 elastic constants in VASP, 6 runs (98 to 103 atoms): 415 to 1,073 s each on 16 vCPUs (AMD EPYC).", "HSE06 levels in VASP, 4 runs (98 to 103 atoms): 112 to 187 s each on 16 vCPUs (AMD EPYC, Intel Xeon).", "r²SCAN optical spectrum in VASP, 4 runs (98 to 103 atoms): 242 to 564 s each on 16 vCPUs (AMD EPYC)."]}